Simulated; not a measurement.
{"material": "amorphous SiO₂/largely crystalline HfO₂ with an oxide layer of 50% La and 50% U", "family": "dipole layers between amorphous silica and largely crystalline hafnia", "design": {"dopant": "U", "codopant": "La", "share": 50}, "added_cations_1e14_per_cm2": {"La": 3.63, "U": 3.63}, "method": "Learned potentials made this structure. NEP89 quenched the two films, and PET-MAD relaxed them, and then, with every mass set to 25 u, melted the middle of the stack at 5000 K, held it at 3200 K for 4.5 ps, cooled it to 1400 K in 9 ps and then to 100 K, and relaxed it. r²SCAN at 500 eV (PAW, Γ point, dipole correction) then relaxed it for up to 12 steps, towards 0.12 eV/Å. Atoms tagged 0 stayed where the potentials put them, and those tagged 2 moved as one body. The undoped stacks' and crystalline oxides' values were calculated beforehand in the DFT code, with the same PAW files. A threshold shift is the vacuum step of a blank, which is the same stack with a layer of HfO₂, less this stack's.", "check_against_measurements": "This method missed its check: for six elements, differences between mean shifts were 0.32 V off, where 0.25 was allowed and predicting no change gives 0.44. That supports a large change's direction, and not its size. The other quantities are unchecked. No measured shift was compared for U.", "limits": "There is no silicon channel, gate metal or fixed charge, and the layer was put at the interface by hand. The potentials have no explicit long-range electrostatics. PET-MAD's energies favour large dipoles more than r²SCAN's do, so it probably exaggerates differences between layers. The slab's free faces can set its gap. The melt's height is fixed by an assumed volume for each oxide, which the added thickness mostly repeats.", "note": "This is one small glass. Its step scatters from glass to glass by 0.6 to 1.2 V, depending on the layer, so only the mean of many is a prediction. A state's shares are as the DFT code divides it among the atoms, and another division would give other shares.", "zero_of_the_shifts": "The blank only adds HfO₂ to HfO₂, which should shift nothing, yet its vacuum step lies 0.26 ± 0.05 V from that of the stack with no layer, for an unknown cause. So the zero of these shifts is unsure by about that much, and those from the blank were mostly more negative than the measured ones.", "threshold_shift_of_all_cells_V": {"mean": -0.339, "standard_error": 0.064, "cells": 125, "mean_from_the_stack_with_no_layer": -0.081}, "r2SCAN": {"vacuum_step_hafnia_less_silica_eV": -1.418, "slab_gap_eV": 1.494, "highest_filled_state_shares": {"O": 0.94, "Si": 0.0, "Hf": 0.06, "U": 0.0, "La": 0.0}, "lowest_empty_state_shares": {"O": 0.14, "Si": 0.0, "Hf": 0.0, "U": 0.85, "La": 0.0}, "threshold_shift_V": 0.327, "largest_force_left_eV_per_angstrom": 0.218, "dopants": {"La": {"effective_coordination_number": 6.04, "oxygen_bond_angstrom": 2.435, "share_of_its_oxygens_on_Si": 0.3, "share_of_its_oxygens_on_Hf": 0.7}, "U": {"effective_coordination_number": 4.72, "oxygen_bond_angstrom": 2.034, "share_of_its_oxygens_on_Si": 0.14, "share_of_its_oxygens_on_Hf": 0.82}}, "Si_O_Si_bridges": 43, "oxygens_on_one_Si": 10, "O_O_bonds": 0}, "structure_from_the_learned_potentials": {"cell_angstrom": [10.5, 10.5, 30.0], "elements": "O O O Si O O Si Si O O O O O O Si O O Si Si O O O Si O O Si Si Si Si O O O Si Si O O O O O O O O O Si O Si O O O O O O Si Si Si O Si O Si O Si O O Si O Si Si O O O O O O O Hf Hf O O O Hf O O O Hf O Hf Hf O O O O Hf O Hf O O Hf O Hf O Hf O O Hf O Hf O O O O O O Hf O O O O Hf Hf Hf O O O O O Hf O Hf O O O Hf Hf Hf O O Hf O Hf O O O O O O U O O La U La U O O O O O O O La O U O O O O O O O La", "tags": "01010100010011000111100111110000001010000111001100110011100000001111001121211112211112222111111121111222212212222111221122211112121121122122112111111111111111111111111111", "positions_angstrom": [[1.491, 1.993, 8.718], [5.676, 4.116, 12.925], [9.067, 2.102, 5.212], [2.843, 7.537, 11.778], [9.126, 8.83, 7.37], [4.706, 2.554, 14.92], [10.117, 4.784, 8.094], [3.852, 3.66, 6.381], [1.049, 8.034, 7.436], [4.069, 5.08, 14.969], [8.272, 7.332, 5.369], [5.706, 0.946, 7.939], [7.229, 1.987, 9.792], [0.688, 10.042, 8.858], [5.2, 6.271, 6.996], [8.322, 10.027, 5.174], [3.523, 3.583, 7.941], [1.631, 0.61, 9.646], [4.507, 3.854, 13.96], [0.768, 4.279, 12.109], [5.334, 8.523, 9.912], [2.605, 4.09, 5.469], [10.39, 8.672, 8.372], [1.178, 0.31, 11.221], [9.798, 6.418, 11.751], [9.948, 4.859, 11.278], [6.694, 9.084, 10.514], [2.4, 4.356, 11.854], [1.323, 4.971, 5.843], [8.034, 4.657, 5.566], [4.728, 7.453, 5.99], [4.507, 6.543, 8.443], [7.152, 0.854, 8.69], [3.943, 8.838, 6.286], [2.822, 3.69, 10.438], [4.949, 4.838, 6.291], [10.216, 4.791, 9.684], [9.481, 3.463, 7.39], [6.614, 1.457, 5.493], [8.233, 0.871, 7.471], [0.058, 4.29, 5.104], [7.437, 9.894, 9.358], [0.603, 10.332, 13.847], [4.076, 7.963, 9.093], [1.112, 4.947, 7.471], [1.286, 8.006, 5.824], [5.206, 6.494, 17.166], [3.274, 1.098, 9.772], [4.82, 10.1, 5.859], [6.773, 6.34, 7.257], [1.186, 1.927, 17.904], [9.984, 7.863, 9.677], [9.26, 3.594, 5.773], [5.319, 1.043, 6.349], [2.908, 2.668, 9.169], [0.081, 9.899, 17.458], [0.686, 9.735, 12.368], [9.29, 6.03, 7.454], [9.034, 8.709, 5.745], [0.013, 8.662, 5.096], [8.076, 6.075, 6.373], [2.578, 8.879, 5.435], [1.52, 6.485, 5.346], [8.101, 0.973, 5.848], [2.905, 7.868, 10.19], [4.844, 8.349, 14.019], [9.289, 7.798, 11.12], [9.502, 5.936, 14.787], [3.565, 8.89, 7.865], [4.25, 2.17, 5.953], [1.599, 8.392, 12.336], [8.1, 0.98, 13.399], [7.021, 5.4, 24.198], [5.728, 1.14, 20.549], [4.309, 5.638, 24.298], [5.95, 7.709, 18.749], [10.337, 6.971, 19.593], [9.319, 1.188, 16.355], [4.612, 9.227, 18.904], [4.425, 1.735, 24.337], [8.333, 0.286, 24.34], [1.152, 4.776, 18.97], [4.234, 1.902, 18.179], [7.663, 1.793, 20.072], [7.881, 0.172, 18.822], [7.09, 7.328, 23.511], [1.527, 3.594, 22.728], [5.387, 7.35, 24.731], [0.107, 3.518, 24.317], [0.791, 2.48, 15.052], [2.712, 5.942, 11.902], [0.68, 0.486, 15.727], [1.498, 4.968, 15.846], [3.3, 8.442, 20.26], [8.334, 1.276, 21.946], [1.457, 7.656, 16.201], [9.683, 9.108, 24.133], [9.751, 2.016, 19.693], [0.663, 0.305, 19.351], [7.259, 3.61, 20.96], [8.384, 9.906, 17.152], [8.149, 8.086, 24.904], [8.436, 6.211, 22.367], [9.299, 5.137, 23.891], [5.816, 1.984, 22.904], [10.47, 3.355, 18.45], [2.839, 2.144, 23.256], [5.019, 5.425, 22.483], [7.24, 2.76, 18.22], [2.455, 5.05, 23.735], [3.104, 0.027, 24.497], [8.608, 9.041, 22.422], [6.511, 3.906, 22.749], [4.151, 7.998, 12.606], [3.353, 9.357, 22.103], [10.035, 9.595, 20.37], [10.382, 6.797, 24.377], [4.298, 8.964, 23.967], [3.313, 6.325, 16.353], [7.794, 2.512, 16.19], [4.756, 3.685, 24.812], [5.617, 0.045, 24.457], [8.144, 3.325, 23.796], [2.601, 0.491, 16.056], [2.268, 6.79, 21.101], [9.034, 7.901, 20.831], [2.598, 3.586, 20.932], [9.51, 1.83, 23.674], [2.333, 0.771, 20.569], [0.331, 0.38, 24.285], [9.406, 3.899, 16.867], [3.993, 1.985, 20.109], [6.953, 0.145, 22.832], [2.966, 5.264, 19.785], [3.081, 3.602, 13.098], [3.002, 7.378, 24.193], [1.812, 0.248, 22.764], [3.986, 7.965, 15.314], [1.419, 6.855, 22.986], [5.924, 8.799, 22.564], [0.483, 1.823, 22.248], [0.259, 5.19, 22.338], [0.961, 8.824, 23.1], [8.582, 9.047, 15.067], [6.604, 4.307, 16.318], [10.357, 4.251, 14.84], [9.134, 7.772, 17.322], [4.54, 6.775, 19.902], [2.914, 2.878, 16.351], [7.412, 9.755, 13.7], [7.053, 2.615, 11.945], [0.595, 7.516, 17.886], [7.356, 8.109, 20.048], [7.153, 5.839, 18.534], [6.914, 0.671, 16.065], [3.658, 4.641, 17.772], [6.409, 7.765, 13.983], [4.797, 3.977, 19.915], [9.663, 9.121, 12.03], [7.46, 6.632, 15.922], [1.808, 9.099, 19.15], [5.833, 4.406, 18.202], [2.567, 6.847, 18.281], [6.662, 8.684, 17.061], [7.672, 7.87, 11.019], [6.489, 10.052, 11.805], [8.577, 3.333, 14.484], [5.244, 9.921, 14.233], [8.715, 4.022, 11.74], [4.772, 10.361, 16.705]]}, "structure_after_r2SCAN": {"cell_angstrom": [10.5, 10.5, 30.0], "elements": "O O O Si O O Si Si O O O O O O Si O O Si Si O O O Si O O Si Si Si Si O O O Si Si O O O O O O O O O Si O Si O O O O O O Si Si Si O Si O Si O Si O O Si O Si Si O O O O O O O Hf Hf O O O Hf O O O Hf O Hf Hf O O O O Hf O Hf O O Hf O Hf O Hf O O Hf O Hf O O O O O O Hf O O O O Hf Hf Hf O O O O O Hf O Hf O O O Hf Hf Hf O O Hf O Hf O O O O O O U O O La U La U O O O O O O O La O U O O O O O O O La", "tags": "01010100010011000111100111110000001010000111001100110011100000001111001121211112211112222111111121111222212212222111221122211112121121122122112111111111111111111111111111", "positions_angstrom": [[1.491, 1.993, 8.718], [5.34, 4.112, 12.21], [9.067, 2.102, 5.212], [2.753, 7.453, 11.721], [9.126, 8.83, 7.37], [4.882, 2.337, 14.139], [10.117, 4.784, 8.094], [3.852, 3.66, 6.381], [1.049, 8.034, 7.436], [4.351, 4.842, 14.642], [8.272, 7.332, 5.369], [5.706, 0.946, 7.939], [7.262, 1.969, 9.796], [0.694, 10.034, 8.872], [5.2, 6.271, 6.996], [8.322, 10.027, 5.174], [3.523, 3.583, 7.941], [1.624, 0.622, 9.644], [4.45, 3.735, 13.453], [0.552, 4.146, 12.061], [5.279, 8.57, 9.961], [2.605, 4.09, 5.469], [10.39, 8.672, 8.372], [1.152, 0.344, 11.214], [9.724, 6.409, 11.762], [9.766, 4.852, 11.254], [6.689, 9.074, 10.503], [2.168, 4.32, 11.759], [1.323, 4.971, 5.843], [8.034, 4.657, 5.566], [4.728, 7.453, 5.99], [4.507, 6.543, 8.443], [7.152, 0.854, 8.69], [3.943, 8.838, 6.286], [2.689, 3.722, 10.371], [4.949, 4.838, 6.291], [10.171, 4.793, 9.686], [9.481, 3.463, 7.39], [6.614, 1.457, 5.493], [8.233, 0.871, 7.471], [0.058, 4.29, 5.104], [7.413, 9.883, 9.337], [0.563, 10.217, 13.801], [4.072, 7.958, 9.09], [1.112, 4.947, 7.471], [1.286, 8.006, 5.824], [5.544, 5.924, 16.975], [3.275, 1.123, 9.788], [4.82, 10.1, 5.859], [6.773, 6.34, 7.257], [1.486, 1.22, 17.624], [9.993, 7.829, 9.66], [9.26, 3.594, 5.773], [5.319, 1.043, 6.349], [2.893, 2.673, 9.151], [0.303, 9.321, 17.289], [0.651, 9.714, 12.297], [9.29, 6.03, 7.454], [9.034, 8.709, 5.745], [0.013, 8.662, 5.096], [8.076, 6.075, 6.373], [2.578, 8.879, 5.435], [1.52, 6.485, 5.346], [8.101, 0.973, 5.848], [2.88, 7.793, 10.151], [4.91, 8.019, 13.926], [9.25, 7.779, 11.077], [9.914, 5.603, 14.853], [3.565, 8.89, 7.865], [4.25, 2.17, 5.953], [1.585, 8.397, 12.264], [7.854, 1.016, 13.743], [7.368, 4.648, 23.971], [5.981, 0.552, 20.245], [4.656, 4.885, 24.071], [6.295, 7.073, 18.604], [10.561, 6.229, 19.192], [9.525, 0.687, 16.268], [4.952, 8.568, 18.827], [4.772, 0.983, 24.11], [8.68, -0.466, 24.113], [1.475, 3.931, 18.757], [4.46, 1.301, 17.906], [7.93, 1.154, 19.845], [8.107, -0.534, 18.694], [7.437, 6.576, 23.284], [1.874, 2.841, 22.501], [5.734, 6.598, 24.504], [0.454, 2.766, 24.09], [1.102, 2.085, 15.026], [2.404, 5.901, 11.864], [0.974, 0.075, 15.711], [1.855, 4.532, 15.779], [3.542, 7.73, 20.013], [8.632, 0.552, 21.68], [1.755, 7.23, 15.983], [10.03, 8.356, 23.906], [10.033, 1.308, 19.422], [0.919, -0.369, 19.217], [7.575, 2.966, 20.702], [8.625, 9.344, 16.986], [8.496, 7.334, 24.677], [8.783, 5.458, 22.14], [9.646, 4.385, 23.664], [6.163, 1.232, 22.677], [10.734, 2.626, 18.14], [3.186, 1.392, 23.028], [5.366, 4.672, 22.256], [7.528, 2.132, 17.933], [2.802, 4.298, 23.508], [3.451, -0.726, 24.27], [8.955, 8.289, 22.195], [6.858, 3.154, 22.522], [4.097, 7.718, 12.584], [3.672, 8.604, 21.856], [10.421, 8.771, 20.152], [10.729, 6.045, 24.15], [4.645, 8.212, 23.74], [3.617, 5.834, 16.196], [8.089, 1.987, 15.794], [5.103, 2.933, 24.585], [5.964, -0.707, 24.23], [8.491, 2.572, 23.569], [2.923, -0.006, 15.755], [2.539, 6.064, 20.836], [9.395, 7.059, 20.658], [2.951, 2.884, 20.716], [9.857, 1.077, 23.447], [2.645, 0.056, 20.345], [0.678, -0.372, 24.058], [9.668, 3.359, 16.618], [4.241, 1.34, 19.855], [7.3, -0.608, 22.604], [3.241, 4.562, 19.524], [2.835, 3.571, 13.024], [3.349, 6.626, 23.966], [2.159, -0.504, 22.537], [4.241, 7.582, 15.311], [1.766, 6.103, 22.759], [6.271, 8.047, 22.337], [0.811, 1.068, 21.998], [0.6, 4.441, 22.102], [1.308, 8.072, 22.873], [8.681, 8.667, 14.821], [6.776, 3.665, 16.03], [10.73, 3.89, 14.724], [9.334, 7.288, 17.048], [4.83, 6.086, 19.625], [3.359, 2.336, 15.928], [7.372, 9.622, 13.78], [6.939, 2.524, 11.92], [0.816, 6.971, 17.582], [7.721, 7.351, 19.909], [7.499, 5.222, 18.257], [7.081, 0.079, 15.905], [4.021, 4.05, 17.475], [6.488, 7.524, 13.817], [5.102, 3.322, 19.628], [9.623, 9.129, 11.945], [7.648, 6.184, 15.608], [2.142, 8.479, 18.808], [6.166, 3.792, 17.97], [2.755, 6.168, 18.079], [6.907, 8.098, 16.904], [7.637, 7.823, 10.944], [6.593, 10.042, 11.827], [8.962, 3.11, 14.241], [5.245, 9.612, 14.158], [8.447, 4.12, 11.632], [4.931, 9.703, 16.733]]}, "run_times": ["melt and quench of 2 cells with the learned potential PET-MAD, 64 runs (170 atoms): 2,102 to 7,234 s each on 4 vCPUs (AMD EPYC, Intel Xeon).", "r²SCAN relaxation, 128 runs (170 atoms): 391 to 4,549 s each on 16 vCPUs (AMD EPYC, Intel Xeon).", "HSE06 single point, 4 runs (170 atoms): 601 to 2,364 s each on 16 vCPUs (AMD EPYC, Intel Xeon)."]}